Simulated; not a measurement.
{"formula": "CrAmO6", "space_group": "C2", "property": "effective masses", "method": {"name": "r²SCAN+rVV10 without spin–orbit coupling or phonons, as the bare bands' conductivity masses, averaged over each edge's carriers at 300 K", "program": "The DFT code and BoltzTraP2 26.3.1"}, "notes": ["The layers lie in the ab plane.", "A carrier's mass is the harmonic mean over directions.", "The distance to the next band is the least at one k-point, among the states within 0.1 eV of the edge.", "A density-of-states mass is that of one band with both spins which would hold as many carriers.", "The moments are held in their order, which a real crystal may have lost at 300 K. Another order, even of nearly the same energy, can halve or double a heavy mass.", "Values are capped at 50 mₑ. A heavier mass is only rough, and the interpolation's noise can make it far too light.", "In reality an actinide's 5f bands are much changed by spin–orbit coupling and by correlation, which are left out, so the figures for any edge that is made of them are only a rough guide.", "Coordinates of k are in the reciprocal axes of the conventional cell.", "The remaining notes are on the crystal's structure and ground state.", "Nearly all the compounds of Am from which the hull is built are copies of like elements' compounds, so a missing competing phase is likelier than usual.", "A partly filled 5f shell has several states in r²SCAN, and a calculation can end in one that is up to 0.1 eV per atom above the lowest, with another gap and another ranking of the magnetic orders. In our tests against measurement, r²SCAN bound trivalent americium too weakly, by about 0.8 eV for each Am atom, and tetravalent by 0.4. So it can make americium divalent where it really isn't.", "r²SCAN puts the filled 5f levels of americium too high and the empty ones too low, so the real gap may be much wider than r²SCAN's, as it was by 1.5 to 2 eV in our tests of three dioxides.", "r²SCAN+rVV10 can choose the wrong magnetic order, or give one to a crystal that really has none."], "caution": "Some of these results are doubtful; see the notes after them.", "structure": {"cell": {"a": 4.357, "b": 11.697, "c": 4.28, "beta": 94.61}, "sites": [["Cr", "2a", 0, 0, 0], ["Am", "2a", 0, 0.7391, 0], ["O", "4c", 0.2007, 0.9093, 0.2247], ["O", "4c", 0.2291, 0.0806, 0.8044], ["O", "4c", 0.261, 0.7407, 0.7164]], "relaxed_in": "r²SCAN+rVV10", "starting_structure": "a guess, made by putting other elements into another crystal's structure, with its cell estimated from like compounds, by learned potentials and a fit to DFT's volumes"}, "values": {"electron_mass_mₑ": 4.6, "electron_masses_by_direction_mₑ": {"at 6° from [10−1]": 2.2, "at 5° from [101]": 5.2, "along b": "over 50"}, "electron_mass_within_layers_mₑ": 6.3, "electron_density_of_states_mass_mₑ": 5.0, "effective_density_of_conduction_states_at_300_K_per_cm3": 2.8e+20, "conduction_bottom_at": "zone-boundary point k = (0.5, 0.5, −0.5)", "distance_to_the_next_conduction_band_of_its_spin_eV": 0.56, "distance_to_the_conduction_bottom_of_the_other_spin_eV": 0.9, "hole_mass_mₑ": 6.5, "hole_masses_by_direction_mₑ": {"along a": 3.8, "along b": 7.0, "normal to the ab plane": 17}, "hole_mass_within_layers_mₑ": 4.9, "hole_density_of_states_mass_mₑ": 6.2, "effective_density_of_valence_states_at_300_K_per_cm3": 3.8e+20, "valence_top_at": "near k = (0.45, 0, −0.53)", "distance_to_the_next_valence_band_of_its_spin_eV": 0.2, "distance_to_the_valence_top_of_the_other_spin_eV": 0.28}, "ground_state": {"method": "r²SCAN+rVV10", "program": "dft", "energy_above_hull_meV_per_atom": 93, "magnetic_order": "ferromagnetic"}, "notes_on_the_results": {"notes": ["The conduction band comes within 0.02 eV of its bottom at a point near k = (0.45, 0, −0.53) too.", "Electrons, whose edge lies at the zone-boundary point k = (0.5, 0.5, −0.5): 2.24 mₑ at 6° from [10−1], 5.21 at 5° from [101] and 70 along b, with a harmonic mean of 4.60. Within the layers the mass runs from 3.28 mₑ along a to 70 along b, with a harmonic mean of 6.27, or 6.16 with the heavier counted as 50. Their band comes within 0.02 eV of that edge at a point near k = (0.45, 0, −0.53), where the gap counts as direct. Their density-of-states mass, that of one band with both spins which would hold as many carriers as all their valleys do, is 5.04 mₑ. At the edge's own wavevector, the next band of its spin lies 0.70 eV higher. Among the states within 0.1 eV of the edge, that vertical distance falls to about 0.56 eV. The other spin's edge lies about 0.90 eV higher.", "The gap of these bands, 1.30 eV, is well under HSE06's, 2.52, so their edges may be other states than the real ones, or have other shapes.", "The remaining notes are on the crystal's structure and ground state.", "The ground state's moments on americium are the spins alone, without the orbital moments that spin–orbit coupling brings. The real moments on americium, and their order, may be quite different, or they may vanish."], "on_the_method": {"known_error": "We have no test on magnets or on bands as narrow as its electrons' and holes', whose masses depend strongly on the functional, and whose real carriers often hop as small polarons."}}, "run_times": {"this_property": ["r²SCAN+rVV10 single point with band energies, 5 runs (8 atoms, 480 k-points, spin-polarised): from 36 s (bands at 2 k-points) to 65 s (bands at 279 k-points) on 16 vCPUs, summing to 4.4 min.", "BoltzTraP2, band interpolation and Boltzmann transport (8 atoms, 5 bands, 406 irreducible k-points): 7 s on 4 vCPUs (AMD EPYC).", "Together these used 71 vCPU-minutes."]}}